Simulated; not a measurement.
{"formula": "AsOF", "space_group": "Cc", "property": "spin–orbit splittings at the band edges", "method": {"name": "r²SCAN with spin–orbit coupling", "program": "dft", "known_error": "In our tests on 11 semiconductors with no atom heavier than tellurium, r²SCAN's split-off energies were typically 5% under the measured ones (in Carrier and Wei, arXiv:cond-mat/0403409), while its gaps are usually too narrow, and its spin splittings have had only one test against measurement (Sakano et al., arXiv:1205.3005)."}, "notes": ["The bands, and so the gap, were made self-consistent with spin–orbit coupling, with no atom moved.", "Coordinates of k are in the reciprocal axes of the conventional cell.", "The remaining notes are on the crystal's structure and ground state.", "The gap in r²SCAN+rVV10 is typically 20 to 30% too narrow, by our tests."], "caution": "The crystal's structure or ground state is in some doubt; see the notes after the results.", "structure": {"cell": {"a": 4.548, "b": 9.196, "c": 4.556, "beta": 94}, "sites": [["As", "4a", 0, 0.1186, 0], ["O", "4a", 0.0351, 0.0651, 0.374], ["F", "4a", 0.1078, 0.3839, 0.4615]], "relaxed_in": "r²SCAN+rVV10", "starting_structure": "a calculated one from the Alexandria database"}, "values": {"r²SCAN_gap_without_the_coupling_eV": 4.65, "r²SCAN_gap_with_the_coupling_eV": 4.61, "valence_top_at": "zone-boundary point k = (0.5, 0.5, 0)", "conduction_bottom_at": "near k = (0.43, 0.01, 0.1)", "valence_spin_splitting_meV": 0, "valence_spin_splitting_coefficient_α_eV_Å": "under 0.05", "conduction_spin_splitting_meV": 83}, "ground_state": {"method": "r²SCAN+rVV10", "program": "dft", "energy_above_hull_meV_per_atom": 0, "magnetic_order": "none"}, "notes_on_the_results": {"notes": ["Without the coupling, neither edge is a threefold level that lies clear of the other bands, so no split-off energy is given.", "Spins at the valence edge: the band's two branches lie within 1 meV of each other. Near the zone-boundary point k = (0.5, 0.5, 0) they have no splitting that is linear in k, or one with a coefficient under 0.05 eV Å. The fit gives about 0.024, which is too small to be resolved here.", "Spins at the conduction edge: the band's two branches lie 83 meV apart, with their spins along [0 1 0]. The edge is a valley away from the k-points at which time reversal makes them meet, so it has no linear coefficient. Of such points the band comes nearest to the edge at the zone-boundary point k = (0.5, 0.5, −0.5), 184 meV higher, near which its branches part by 2αk, with α of 0.14 eV Å roughly along [1 2 −1], 0.06 roughly along [3 −1 −2], and next to nothing at right angles to both.", "The remaining notes are on the crystal's structure and ground state.", "Learned potentials relaxed some other structures of this formula and put them higher, and DFT didn't calculate them, so one may still be lower."]}, "run_times": {"this_property": ["r²SCAN single point, 2 runs (6 atoms): 6 s (90 k-points) and 16 s (384 k-points) on 4 vCPUs (AMD EPYC).", "r²SCAN single point with band energies, 3 runs (6 atoms, 90 k-points): from 7 s (bands at 57 k-points) to 14 s (bands at 190 k-points) on 4 vCPUs (AMD EPYC), summing to 29 s.", "r²SCAN+SOC single point with band energies (6 atoms, 90 k-points, with a search for the band edges over many further k-points): 15 s on 16 vCPUs (AMD EPYC).", "Together these used 7.4 vCPU-minutes."]}}